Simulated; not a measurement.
{"formula": "C12H14N2NiO8", "space_group": "P-1", "property": "band gap", "method": {"name": "HSE06, without phonons or spin–orbit coupling", "program": "dft", "known_error": "In our tests on 44 magnetic insulators of 3d metals, HSE06 missed the measured gap, mostly an edge of absorption, by 0.7 eV on average, and was usually too wide."}, "notes": ["The least direct gap is taken within one spin.", "Excitations within a partly filled d shell can absorb light far below this gap.", "Coordinates of k are in the reciprocal axes of the conventional cell.", "The remaining notes are on the crystal's structure and ground state.", "r²SCAN+rVV10 can choose the wrong magnetic order, or give one to a crystal that really has none."], "caution": "The crystal's structure or ground state is in some doubt; see the notes after the results.", "structure": {"cell": {"a": 6.738, "b": 10.047, "c": 10.347, "alpha": 99.7, "beta": 105.24, "gamma": 96.8}, "sites": [["N", "2i", 0.2121, 0.1115, 0.2868], ["N", "2i", 0.2106, 0.2553, 0.0958], ["H", "2i", -0.004, 0.3524, 0.4864], ["H", "2i", -0.0227, 0.4984, 0.2039], ["H", "2i", 0.169, 0.5734, 0.3284], ["H", "2i", 0.2058, 0.8051, 0.7187], ["H", "2i", 0.2034, 0.1046, 0.4834], ["H", "2i", 0.2363, 0.6778, 0.7914], ["H", "2i", 0.2377, 0.3666, 0.5556], ["H", "2i", 0.2195, 0.4456, 0.0476], ["H", "2i", 0.2561, 0.8509, 0.0497], ["H", "2i", 0.2694, 0.7306, 0.2409], ["H", "2i", 0.2899, 0.9676, 0.9115], ["H", "2i", 0.3301, 0.1255, 0.7571], ["H", "2i", 0.41, 0.6399, 0.5773], ["H", "2i", 0.4735, 0.5254, 0.6647], ["Ni", "2i", 0.1673, 0.3095, 0.2825], ["C", "2i", 0.2168, 0.0458, 0.3889], ["C", "2i", 0.2303, 0.0431, 0.1673], ["C", "2i", 0.2363, 0.3407, 0.0141], ["C", "2i", 0.2378, 0.1246, 0.0629], ["C", "2i", 0.2379, 0.9082, 0.3777], ["C", "2i", 0.2412, 0.8379, 0.495], ["C", "2i", 0.2471, 0.9049, 0.1472], ["C", "2i", 0.2514, 0.8371, 0.2534], ["C", "2i", 0.2773, 0.0743, 0.9398], ["C", "2i", 0.2866, 0.2999, 0.8929], ["C", "2i", 0.3004, 0.1628, 0.8535], ["C", "2i", 0.3265, 0.4041, 0.8106], ["O", "2i", 0.1334, 0.3737, 0.4717], ["O", "2i", 0.1276, 0.5011, 0.2448], ["O", "2i", 0.1606, 0.7551, 0.784], ["O", "2i", 0.2252, 0.7074, 0.4688], ["O", "2i", 0.2548, 0.9079, 0.6096], ["O", "2i", 0.2832, 0.5211, 0.8458], ["O", "2i", 0.3997, 0.3682, 0.7123], ["O", "2i", 0.4768, 0.3878, 0.3573]], "relaxed_in": "r²SCAN+rVV10", "starting_structure": "a measured one from the Crystallography Open Database"}, "values": {"band_gap_eV": 3.42, "gap_type": "indirect", "valence_top_at": "zone-boundary point k = (0.5, 0, −0.5)", "conduction_bottom_at": "zone-boundary point k = (0, 0.5, 0)", "least_direct_gap_eV": 3.51, "least_direct_gap_at": "Γ"}, "ground_state": {"method": "r²SCAN+rVV10", "program": "dft", "energy_above_hull_meV_per_atom": 133, "band_gap_eV": 1.88, "magnetic_order": "ferromagnetic", "kind_of_order_is_decided_in_this_method": false}, "notes_on_the_results": {"notes": ["Both edges belong to the majority spin.", "The remaining notes are on the crystal's structure and ground state.", "Its volume ends 7% smaller than in the measured structure from which it began. The calculation leaves out thermal and zero-point expansion.", "The magnetic order is undecided, since the lowest states are too close to rank with confidence."]}, "run_times": {"this_property": ["HSE06 single point with band energies (74 atoms, 12 k-points, bands at 6 k-points, spin-polarised): 76 s on 32 vCPUs (Intel Xeon)."]}}